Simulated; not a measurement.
{"material": "amorphous SiO₂/largely crystalline HfO₂ with an oxide layer of 75% Mo and 25% Ba", "family": "dipole layers between amorphous silica and largely crystalline hafnia", "design": {"dopant": "Mo", "codopant": "Ba", "share": 25}, "added_cations_1e14_per_cm2": {"Ba": 1.81, "Mo": 5.44}, "method": "Learned potentials made this structure. NEP89 quenched the two films, and PET-MAD relaxed them, and then, with every mass set to 25 u, melted the middle of the stack at 5000 K, held it at 3200 K for 4.5 ps, cooled it to 1400 K in 9 ps and then to 100 K, and relaxed it. r²SCAN at 500 eV (PAW, Γ point, dipole correction) then relaxed it for up to 12 steps, towards 0.12 eV/Å. Atoms tagged 0 stayed where the potentials put them, and those tagged 2 moved as one body. The undoped stacks' and crystalline oxides' values were calculated beforehand in the DFT code, with the same PAW files. A threshold shift is the vacuum step of a blank, which is the same stack with a layer of HfO₂, less this stack's.", "check_against_measurements": "This method missed its check: for six elements, differences between mean shifts were 0.32 V off, where 0.25 was allowed and predicting no change gives 0.44. That supports a large change's direction, and not its size. The other quantities are unchecked. No measured shift was compared for Ba. No measured shift was compared for Mo.", "limits": "There is no silicon channel, gate metal or fixed charge, and the layer was put at the interface by hand. The potentials have no explicit long-range electrostatics. PET-MAD's energies favour large dipoles more than r²SCAN's do, so it probably exaggerates differences between layers. The slab's free faces can set its gap. The melt's height is fixed by an assumed volume for each oxide, which the added thickness mostly repeats.", "note": "This is one small glass. Its step scatters from glass to glass by 0.6 to 1.2 V, depending on the layer, so only the mean of many is a prediction. A state's shares are as the DFT code divides it among the atoms, and another division would give other shares.", "zero_of_the_shifts": "The blank only adds HfO₂ to HfO₂, which should shift nothing, yet its vacuum step lies 0.26 ± 0.05 V from that of the stack with no layer, for an unknown cause. So the zero of these shifts is unsure by about that much, and those from the blank were mostly more negative than the measured ones.", "threshold_shift_of_all_cells_V": {"mean": -0.727, "standard_error": 0.089, "cells": 125, "mean_from_the_stack_with_no_layer": -0.458}, "r2SCAN": {"vacuum_step_hafnia_less_silica_eV": -0.798, "slab_gap_eV": 2.666, "highest_filled_state_shares": {"O": 0.95, "Si": 0.0, "Hf": 0.04, "Mo": 0.0, "Ba": 0.0}, "lowest_empty_state_shares": {"O": 0.38, "Si": 0.0, "Hf": 0.04, "Mo": 0.57, "Ba": 0.0}, "threshold_shift_V": -0.17, "largest_force_left_eV_per_angstrom": 0.098, "dopants": {"Ba": {"effective_coordination_number": 5.91, "oxygen_bond_angstrom": 2.768, "share_of_its_oxygens_on_Si": 0.47, "share_of_its_oxygens_on_Hf": 0.6}, "Mo": {"effective_coordination_number": 4.15, "oxygen_bond_angstrom": 1.803, "share_of_its_oxygens_on_Si": 0.12, "share_of_its_oxygens_on_Hf": 0.65}}, "Si_O_Si_bridges": 45, "oxygens_on_one_Si": 6, "O_O_bonds": 0}, "structure_from_the_learned_potentials": {"cell_angstrom": [10.5, 10.5, 31.0], "elements": "O O O Si O O Si O O Si Si Si O O Si Si O Si O Si O Si Si Si O O Si O Si O O O Si Si O O Si O O Si O O Si O O O O O O O O O O Si O Si Si O O Si O O O O O O O O Si O O O O Hf Hf O O O O O O O O Hf Hf O O Hf O O O Hf O O O O Hf Hf O O O O Hf O Hf O O O Hf O Hf Hf O O O O O Hf Hf Hf O O O Hf Hf O O Hf O Hf O O O Hf O Hf O O O O Hf O Hf O O O O O O O O O Mo O O O O O O O O O O Ba Mo Ba Mo Mo Mo O O Mo", "tags": "0110111100111100010000100000110111010111101111010000110011100111100010102121122122212112121111111122221112222122121112211221221112222211211222111111111111111111111111111111", "positions_angstrom": [[9.99, 1.163, 5.567], [7.979, 2.694, 12.882], [4.101, 8.146, 13.742], [6.334, 0.602, 7.357], [10.143, 8.346, 9.58], [7.495, 5.171, 12.533], [7.133, 3.675, 11.967], [0.01, 9.222, 12.075], [8.33, 4.993, 8.059], [7.31, 4.896, 9.324], [0.088, 1.71, 9.432], [4.316, 8.574, 10.028], [8.134, 9.551, 10.868], [0.58, 2.753, 10.547], [10.016, 8.405, 7.948], [2.273, 7.023, 7.177], [2.165, 5.665, 6.279], [7.465, 6.556, 11.73], [5.89, 4.426, 8.643], [10.462, 2.546, 6.356], [2.137, 4.033, 8.348], [7.879, 7.685, 6.134], [4.078, 4.32, 11.869], [8.198, 4.75, 6.443], [9.816, 9.944, 7.447], [5.176, 10.099, 6.805], [4.969, 8.501, 7.027], [7.59, 0.715, 6.338], [5.131, 0.534, 11.304], [7.155, 6.288, 10.142], [8.616, 7.689, 7.571], [5.482, 3.513, 12.002], [1.149, 3.787, 11.634], [9.435, 8.636, 11.014], [2.608, 6.528, 8.702], [7.676, 3.747, 10.409], [9.007, 10.452, 6.122], [3.914, 1.18, 10.388], [3.859, 4.758, 10.31], [7.717, 0.419, 10.116], [1.833, 0.57, 11.758], [3.49, 7.952, 6.582], [4.691, 7.204, 12.591], [8.937, 7.273, 11.779], [9.125, 1.183, 9.897], [1.879, 9.505, 13.751], [8.546, 9.016, 5.37], [0.125, 4.017, 12.825], [6.987, 0.029, 8.722], [0.841, 7.789, 7.226], [8.214, 6.169, 5.6], [1.482, 3.083, 5.995], [4.024, 7.409, 11.104], [0.851, 10.422, 12.858], [6.249, 7.796, 6.289], [5.566, 3.624, 7.244], [2.502, 5.131, 9.515], [6.296, 7.412, 12.433], [1.322, 0.668, 9.275], [2.477, 4.132, 6.763], [10.492, 2.224, 7.939], [4.588, 0.301, 12.794], [5.381, 9.543, 10.733], [2.894, 9.334, 9.869], [2.682, 3.531, 12.226], [5.664, 2.043, 7.557], [4.088, 3.887, 6.616], [4.992, 8.235, 8.616], [2.5, 0.342, 10.316], [6.736, 4.058, 6.196], [1.359, 5.175, 10.706], [9.41, 3.754, 6.013], [3.551, 0.392, 23.616], [1.216, 8.913, 20.207], [2.138, 5.649, 24.101], [2.946, 1.191, 14.615], [5.029, 6.948, 19.67], [8.759, 2.15, 25.581], [8.761, 9.146, 25.582], [7.222, 4.019, 20.043], [1.023, 0.399, 23.816], [6.274, 3.9, 23.816], [0.702, 9.15, 25.628], [3.624, 3.817, 21.502], [10.055, 0.398, 25.208], [9.332, 4.289, 15.39], [1.138, 3.15, 15.251], [2.14, 9.149, 24.101], [4.926, 5.413, 21.552], [8.76, 5.65, 25.583], [1.158, 6.311, 15.555], [3.238, 10.28, 18.116], [7.277, 10.036, 17.247], [6.402, 5.619, 17.845], [7.646, 2.172, 22.047], [5.625, 1.838, 17.445], [3.835, 7.16, 21.507], [8.534, 0.37, 21.492], [8.803, 7.393, 23.624], [3.509, 9.147, 25.574], [8.803, 0.394, 23.625], [0.701, 2.15, 25.629], [9.503, 2.747, 14.136], [9.607, 1.996, 20.487], [6.043, 2.031, 19.451], [6.275, 0.401, 23.816], [3.55, 3.896, 23.618], [1.022, 3.899, 23.813], [4.803, 7.399, 25.203], [2.441, 7.097, 19.994], [7.391, 9.15, 24.109], [2.138, 2.15, 24.101], [7.921, 2.13, 18.216], [5.949, 2.149, 25.629], [7.916, 5.72, 21.961], [4.182, 5.648, 12.845], [8.106, 1.63, 15.445], [4.802, 0.398, 25.201], [10.055, 3.898, 25.207], [0.41, 4.761, 16.423], [2.47, 2.13, 22.01], [1.024, 7.398, 23.815], [6.276, 7.4, 23.818], [8.617, 3.878, 21.52], [4.803, 3.899, 25.202], [5.95, 5.648, 25.63], [2.35, 5.631, 22.015], [6.0, 9.04, 19.614], [4.801, 3.984, 19.261], [7.39, 2.15, 24.108], [3.508, 2.147, 25.572], [3.51, 5.65, 25.573], [0.703, 5.648, 25.628], [10.055, 7.398, 25.207], [7.484, 7.61, 19.843], [8.695, 7.555, 21.393], [3.552, 7.395, 23.616], [2.33, 9.076, 21.932], [4.762, 8.949, 18.094], [8.8, 3.897, 23.625], [7.39, 5.65, 24.11], [5.949, 9.151, 25.629], [3.599, 0.483, 21.397], [2.336, 4.258, 19.918], [4.217, 3.351, 15.187], [2.527, 4.366, 17.043], [4.659, 0.509, 19.516], [0.604, 5.795, 18.395], [2.865, 1.564, 17.227], [9.887, 9.553, 20.853], [10.238, 0.456, 18.064], [7.584, 9.151, 22.047], [1.151, 5.591, 20.056], [0.081, 7.148, 20.772], [5.538, 0.202, 15.167], [6.594, 1.214, 11.012], [10.349, 4.602, 20.854], [4.91, 2.237, 21.227], [4.794, 9.032, 21.229], [2.225, 0.222, 19.954], [7.131, 0.334, 20.027], [0.042, 3.268, 17.956], [3.372, 9.552, 16.027], [3.287, 6.974, 16.997], [2.807, 2.919, 16.03], [1.144, 6.823, 13.199], [9.636, 1.931, 18.636], [3.645, 10.143, 14.369], [5.938, 5.355, 19.447], [10.447, 1.008, 13.576], [1.829, 8.891, 18.276], [6.729, 0.87, 16.32]]}, "structure_after_r2SCAN": {"cell_angstrom": [10.5, 10.5, 31.0], "elements": "O O O Si O O Si O O Si Si Si O O Si Si O Si O Si O Si Si Si O O Si O Si O O O Si Si O O Si O O Si O O Si O O O O O O O O O O Si O Si Si O O Si O O O O O O O O Si O O O O Hf Hf O O O O O O O O Hf Hf O O Hf O O O Hf O O O O Hf Hf O O O O Hf O Hf O O O Hf O Hf Hf O O O O O Hf Hf Hf O O O Hf Hf O O Hf O Hf O O O Hf O Hf O O O O Hf O Hf O O O O O O O O O Mo O O O O O O O O O O Ba Mo Ba Mo Mo Mo O O Mo", "tags": "0110111100111100010000100000110111010111101111010000110011100111100010102121122122212112121111111122221112222122121112211221221112222211211222111111111111111111111111111111", "positions_angstrom": [[9.99, 1.163, 5.567], [8.07, 2.669, 12.87], [4.146, 8.038, 13.723], [6.334, 0.602, 7.357], [10.18, 8.322, 9.569], [7.559, 5.136, 12.525], [7.205, 3.639, 11.955], [0.065, 9.184, 12.06], [8.33, 4.993, 8.059], [7.31, 4.896, 9.324], [0.128, 1.696, 9.426], [4.344, 8.549, 10.039], [8.174, 9.501, 10.842], [0.586, 2.743, 10.552], [10.016, 8.405, 7.948], [2.273, 7.023, 7.177], [2.165, 5.665, 6.279], [7.514, 6.524, 11.731], [5.89, 4.426, 8.643], [10.462, 2.546, 6.356], [2.137, 4.033, 8.348], [7.879, 7.685, 6.134], [4.138, 4.253, 11.827], [8.198, 4.75, 6.443], [9.816, 9.944, 7.447], [5.176, 10.099, 6.805], [4.969, 8.501, 7.027], [7.59, 0.715, 6.338], [5.196, 0.485, 11.315], [7.16, 6.277, 10.152], [8.616, 7.689, 7.571], [5.552, 3.468, 11.96], [1.209, 3.75, 11.633], [9.484, 8.602, 11.01], [2.608, 6.528, 8.702], [7.716, 3.736, 10.387], [9.007, 10.452, 6.122], [3.984, 1.145, 10.398], [3.89, 4.727, 10.281], [7.759, 0.378, 10.105], [1.889, 0.542, 11.763], [3.49, 7.952, 6.582], [4.743, 7.12, 12.56], [8.986, 7.235, 11.767], [9.178, 1.127, 9.887], [1.966, 9.402, 13.724], [8.546, 9.016, 5.37], [0.218, 3.968, 12.856], [6.987, 0.029, 8.722], [0.841, 7.789, 7.226], [8.214, 6.169, 5.6], [1.482, 3.083, 5.995], [4.077, 7.351, 11.084], [0.945, 10.344, 12.862], [6.249, 7.796, 6.289], [5.566, 3.624, 7.244], [2.523, 5.124, 9.513], [6.343, 7.366, 12.445], [1.398, 0.694, 9.27], [2.477, 4.132, 6.763], [10.492, 2.224, 7.939], [4.669, 0.228, 12.8], [5.428, 9.496, 10.735], [2.92, 9.307, 9.905], [2.749, 3.457, 12.178], [5.664, 2.043, 7.557], [4.088, 3.887, 6.616], [4.992, 8.235, 8.616], [2.558, 0.33, 10.322], [6.736, 4.058, 6.196], [1.403, 5.153, 10.725], [9.41, 3.754, 6.013], [3.981, 0.081, 23.591], [1.597, 8.61, 20.189], [2.568, 5.338, 24.076], [3.058, 1.025, 14.631], [5.427, 6.687, 19.647], [9.189, 1.839, 25.555], [9.191, 8.835, 25.556], [7.601, 3.7, 20.044], [1.453, 0.088, 23.79], [6.704, 3.59, 23.791], [1.132, 8.839, 25.602], [4.025, 3.513, 21.469], [10.485, 0.088, 25.182], [9.541, 4.069, 15.502], [1.412, 2.984, 15.223], [2.57, 8.838, 24.076], [5.324, 5.123, 21.508], [9.19, 5.34, 25.558], [1.401, 6.09, 15.557], [3.565, 10.057, 18.104], [7.553, 9.767, 17.12], [6.819, 5.34, 17.9], [8.047, 1.855, 22.018], [5.978, 1.588, 17.426], [4.217, 6.89, 21.466], [8.918, 0.054, 21.46], [9.233, 7.082, 23.598], [3.939, 8.836, 25.549], [9.233, 0.083, 23.599], [1.131, 1.839, 25.603], [9.613, 2.653, 14.122], [10.013, 1.685, 20.471], [6.451, 1.744, 19.441], [6.705, 0.09, 23.79], [3.98, 3.585, 23.592], [1.452, 3.588, 23.788], [5.233, 7.088, 25.177], [2.834, 6.802, 19.949], [7.821, 8.839, 24.083], [2.568, 1.839, 24.075], [8.305, 1.854, 18.237], [6.379, 1.838, 25.604], [8.32, 5.415, 21.923], [4.248, 5.569, 12.816], [8.27, 1.429, 15.361], [5.232, 0.087, 25.176], [10.485, 3.587, 25.182], [0.698, 4.533, 16.439], [2.879, 1.84, 21.978], [1.454, 7.087, 23.789], [6.706, 7.09, 23.792], [9.012, 3.566, 21.5], [5.233, 3.588, 25.176], [6.38, 5.338, 25.604], [2.752, 5.331, 21.983], [6.359, 8.746, 19.542], [5.194, 3.68, 19.242], [7.82, 1.839, 24.082], [3.938, 1.836, 25.546], [3.94, 5.339, 25.547], [1.133, 5.337, 25.602], [10.485, 7.087, 25.181], [7.89, 7.363, 19.805], [9.085, 7.258, 21.352], [3.982, 7.084, 23.591], [2.743, 8.739, 21.904], [5.068, 8.694, 18.05], [9.23, 3.586, 23.599], [7.82, 5.339, 24.084], [6.379, 8.84, 25.603], [4.012, 0.189, 21.368], [2.742, 3.971, 19.877], [4.488, 3.087, 15.146], [2.845, 4.165, 17.02], [5.036, 0.25, 19.48], [0.934, 5.502, 18.412], [3.193, 1.358, 17.221], [10.269, 9.238, 20.818], [10.575, 0.128, 18.05], [7.99, 8.842, 22.031], [1.54, 5.278, 20.053], [0.485, 6.84, 20.773], [5.704, -0.048, 15.111], [6.662, 1.162, 11.034], [10.752, 4.267, 20.836], [5.322, 1.94, 21.223], [5.197, 8.76, 21.191], [2.608, -0.072, 19.968], [7.509, 0.018, 20.002], [0.453, 2.934, 17.915], [3.552, 9.377, 16.016], [3.579, 6.757, 16.995], [3.077, 2.706, 16.012], [1.203, 6.781, 13.265], [10.022, 1.625, 18.619], [3.771, 9.986, 14.366], [6.314, 5.052, 19.481], [10.55, 0.916, 13.604], [2.174, 8.639, 18.26], [6.943, 0.602, 16.235]]}, "run_times": ["melt and quench of 2 cells with the learned potential PET-MAD, 64 runs (172 atoms): 2,215 to 5,011 s each on 4 vCPUs (AMD EPYC, Intel Xeon).", "r²SCAN relaxation, 128 runs (172 atoms): 112 to 2,247 s each on 16 vCPUs (AMD EPYC, Intel Xeon).", "HSE06 single point, 4 runs (172 atoms): 556 to 752 s each on 16 vCPUs (AMD EPYC, Intel Xeon)."]}